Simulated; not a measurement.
{"formula": "LaNiO2", "space_group": "P4/mmm", "property": "the elastic constants, and the bulk, shear and Young's moduli", "method": {"name": "small strains, starting from the crystal as relaxed in r²SCAN", "program": "our DFT code", "run_in": "r²SCAN", "as_run": ["Our DFT code strained the relaxed crystal, in r²SCAN."], "in_general": "The cell is strained slightly along each independent direction, its atoms are relaxed, and the elastic constants are read from the stresses, in the ground state's own method and magnetic order. The moduli are Hill's means for a dense polycrystal at 0 K. They say how a perfect crystal gives at first, and nothing of when it yields or breaks. Our DFT code, VASP or ABINIT gives the forces and stresses, and our own scripts fit the constants to them. Outside our DFT code they also relax the atoms, and they correct VASP's stress for its cutoff.", "caveats": ["The ground state's runs didn't search the filling of the open d or f shell, so a state of lower energy, perhaps with a gap, may have been missed."]}, "notes": ["Our DFT code strained the relaxed crystal, in r²SCAN."], "structure": {"cell": {"a": 3.955, "c": 3.359}, "sites": [["La", "1a", 0, 0, 0], ["Ni", "1d", 0.5, 0.5, 0.5], ["O", "2e", 0, 0.5, 0.5]], "relaxed_in": "r²SCAN", "starting_structure": "a calculated one from the Materials Project"}, "values": {"bulk_modulus_in_GPa": 160, "shear_modulus_in_GPa": 73, "Young's_modulus_in_GPa": 190}, "notes_on_the_results": {"notes": ["Elastic constants in GPa (atoms relaxed under strains of about 2%, x along a and y in the plane of a and b): C₁₁ = 322, C₁₂ = 142, C₁₃ = 69.1, C₃₃ = 260, C₄₄ = 46.7, C₆₆ = 90.1.", "A polycrystal, by Hill's mean: bulk modulus 160 GPa, shear modulus 73.0 GPa, Young's modulus 190 GPa, Poisson's ratio 0.30."]}, "run_times": {"this_calculation": ["Our DFT code, r²SCAN relaxation in a fixed cell for the elastic constants, 5 runs (8 atoms, 2,880 k-points, spin-polarised, 1 step): 86 s to 7.1 min each on 16 vCPUs, summing to 26 min."]}}